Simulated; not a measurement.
{"formula": "LiCoGa5", "space_group": "P4/mmm", "property": "plasma frequency and Fermi velocity", "method": {"name": "r²SCAN", "program": "The DFT code and BoltzTraP2 26.3.1", "known_error": "In our tests on 28 metals, its plasma frequencies missed the measured ones by 13% in the median and were mostly too high, most of all in the magnets Fe and FeSn, at 1.7 and 2.6 times the measured."}, "notes": ["BoltzTraP2 interpolated the bands from 450 irreducible k-points. The sums over the Fermi surface are at 300 K, without spin–orbit coupling. The plasma frequency is Drude's, unscreened. All electrons are taken to have one mean free path λ, which isn't calculated. Correlations that make electrons heavier are left out.", "The remaining notes are on the crystal's structure and ground state.", "r²SCAN puts the magnetic metals Cr, Fe and Co too low in energy beside many of their compounds, so one that has been made can seem unstable, most of all where that element is among its competing phases."], "values": {"plasma_frequency_eV": 5.62, "rms_fermi_velocity_1e5_m_per_s": 7.38, "resistivity_times_mean_free_path_1e-16_ohm_m2": 12.6, "lowest_plasma_frequency_eV": 5.53, "highest_plasma_frequency_eV": 5.8, "resistivity_times_mean_free_path_along_best_axis_1e-16_ohm_m2": 11.3, "resistivity_times_mean_free_path_along_worst_axis_1e-16_ohm_m2": 13.4}, "structure": {"cell": {"a": 4.097, "c": 6.302}, "sites": [["Li", "1a", 0, 0, 0], ["Co", "1b", 0, 0, 0.5], ["Ga", "1c", 0.5, 0.5, 0], ["Ga", "4i", 0, 0.5, 0.2931]], "relaxed_in": "r²SCAN", "starting_structure": "a calculated one from the Alexandria database"}, "ground_state": {"method": "r²SCAN", "program": "dft", "energy_above_hull_meV_per_atom": 36, "magnetic_order": "none"}, "notes_on_the_results": {"notes": ["The plasma frequency is 5.53 eV in the ab plane and 5.80 along c, with a root mean square of 5.62. On their own k-mesh, these sums have 0.34 states per eV and atom at the Fermi level.", "The resistivity times λ is 13.4 × 10⁻¹⁶ Ω m² in the ab plane and 11.3 along c, with a harmonic mean of 12.6."]}, "run_times": {"this_property": ["r²SCAN single point with band energies, 2 runs (7 atoms, 392 k-points): 11 s (bands at 75 k-points) and 13 s (bands at 195 k-points) on 4 vCPUs (Intel Xeon).", "r²SCAN single point with band energies, 3 runs (7 atoms, 392 k-points): from 6 s (bands at 320 k-points) to 24 s (bands at 450 k-points) on 16 vCPUs (Intel Xeon), summing to 38 s.", "BoltzTraP2, band interpolation and Boltzmann transport, 3 runs (7 atoms, 5 bands): from 10 s (75 irreducible k-points) to 11 s (450 irreducible k-points) on 4 vCPUs (Intel Xeon), summing to 31 s.", "Together these used 14 vCPU-minutes."]}}